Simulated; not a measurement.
{"formula": "Zr6IrAu", "space_group": "I4/mmm", "property": "relaxed structure and formation energy", "method": {"name": "r²SCAN", "program": "dft", "known_error": "On alloys and other crystals with few anions or none in our tests, it missed measured formation enthalpies by 0.05 eV per atom and volumes by 1.5% on average. Its competing phases and elements may have used any of our builds. Put on one zero, their energies agreed within 0.13 meV per atom in nine of ten, but about one magnetic run in fifty ended in another state."}, "notes": ["A learned potential took the relaxation's first steps, and DFT finished it. No distortion of lower symmetry was looked for, except any that an order of spins or orbitals brings, so the crystal may be unstable against one.", "The values with spin–orbit coupling rest on a further run, with no atom moved. All the others leave it out.", "The hull is built from a list of measured and predicted phases of these elements, in the same method. Most of those were relaxed by a learned potential and then loosely by DFT, which in a few left the potential's cell as it was.", "In our tests the cohesive energies of 22 transition metals missed by 0.4 eV per atom on average, and a compound carries its elements' errors in proportion.", "The states at the Fermi level are averaged over about 0.1 eV.", "A label such as Zr1 counts that element's sites, in the structure's order.", "The formation energy is relative to ω-Zr (lower in r²SCAN than its usual form), fcc Ir and fcc Au.", "Our list of phases has no other structure of this formula, so none was compared."], "values": {"formation_energy_eV_per_atom": -0.39, "energy_above_hull_meV_per_atom": 85, "cohesive_energy_eV_per_atom": 5.98, "band_gap_eV": 0.0, "states_at_fermi_level_per_eV_per_atom": 0.69, "unenhanced_sommerfeld_coefficient_mJ_per_K2_per_mol_of_atoms": 1.63, "density_g_per_cm3": 9.33, "volume_Å3_per_atom": 20.84, "magnetic_order": "none", "formation_energy_with_spin_orbit_eV_per_atom": -0.396, "band_gap_with_spin_orbit_eV": 0.0, "states_at_fermi_level_with_spin_orbit_per_eV_per_atom": 0.7, "dimensions_of_bonding": 3, "is_polar": false, "nearest_neighbours_Å": {"Zr–Au": 2.89, "Zr–Ir": 2.89, "Zr–Zr": 3.12}, "neighbours": {"Zr1": "12 Zr (4 at 3.12, 4 at 3.15 and 4 at 3.35 Å)", "Zr2": "2 Ir at 2.89 Å, 2 Au at 2.89 Å and 9 Zr at 3.12 to 3.35 Å", "Ir": "8 Zr at 2.89 Å and 4 Au at 3.35 Å", "Au": "8 Zr at 2.89 Å and 4 Ir at 3.35 Å"}, "lowest_mixture_of_other_formulas": [{"formula": "Zr3Au", "space_group": "Pm-3n", "share_of_atoms": 0.5, "formation_energy_eV_per_atom": -0.375, "structure_is_from": "the Materials Project"}, {"formula": "Zr2Ir", "space_group": "Pnma", "share_of_atoms": 0.375, "formation_energy_eV_per_atom": -0.765, "structure_is_from": "Alexandria"}, {"formula": "Zr", "share_of_atoms": 0.125}], "energy_above_that_mixture_meV_per_atom": 85}, "structure": {"cell": {"a": 4.736, "c": 14.866}, "sites": [["Zr", "4e", 0, 0, 0.2483], ["Zr", "8g", 0, 0.5, 0.1119], ["Ir", "2a", 0, 0, 0], ["Au", "2b", 0, 0, 0.5]], "relaxed_in": "r²SCAN", "before_relaxation": {"source": "a calculated one from the Alexandria database", "space_group": "I4/mmm", "cell": {"a": 4.748, "c": 14.903}, "sites": [["Zr", "4e", 0, 0, 0.2485], ["Zr", "8g", 0, 0.5, 0.1127], ["Ir", "2a", 0, 0, 0], ["Au", "2b", 0, 0, 0.5]]}}, "notes_on_the_results": {"notes": ["No lower state came from starting with parallel or opposed spins."]}, "run_times": {"relaxation_and_ground_state": ["The learned potential PET-MAD, first guess at the structure, which DFT may not use (8 atoms): 11 s on 4 vCPUs (AMD EPYC).", "r²SCAN single point, 13 runs: from 7 s (8 atoms, 243 k-points, light settings) to 28 s (16 atoms, 128 k-points, spin-polarised, light settings) on 4 vCPUs (AMD EPYC), summing to 3.2 min.", "r²SCAN relaxation (8 atoms, 243 k-points, 6 steps): 19 s on 4 vCPUs (AMD EPYC).", "r²SCAN single point with band energies (8 atoms, 288 k-points, bands at 128 k-points): 19 s on 4 vCPUs (AMD EPYC).", "r²SCAN single point with density of states (8 atoms, 147 k-points, 1,176-point k-mesh for the density of states): 17 s on 4 vCPUs (AMD EPYC).", "r²SCAN+SOC single point with density of states (8 atoms, 147 k-points, 1,176-point k-mesh for the density of states): 17 s on 16 vCPUs (AMD EPYC).", "Together these used 22 vCPU-minutes."]}}